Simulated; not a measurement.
{"series": "On SrF₂(111), one Sr atom takes one CH₃ after another", "what_changes": "their number", "about": "These values are gathered from the members' own records, and the series may have further members that aren't given here. A pair of members is compared in the methods that have both. The methods disagree on it if two put it in opposite orders, each by more than any stated margin, and it's otherwise too close to tell if one is within that margin. Signs are counted likewise. A percentage is null where the mean size is within the margin. Agreement between methods doesn't show that they're right.", "quantities": [{"quantity": "the energy to take up the last ligand from its acid, in eV", "methods_and_checks": ["A model of a step in thermal atomic layer etching. Materials and reagents are varied systematically, so this pair needn't be a known or workable etch. Each value is the energy of its equation's right side less the left, so a large positive one is a very unfavourable step. What isn't in square brackets is a gas. Each gas is the one written molecule, though some would condense or form dimers, as those of Al and Ga do strongly. Plane-wave PAW DFT, with no zero-point terms. Learned potentials proposed the structures, r²SCAN+rVV10 converged them, and any other method is a single point on those. RPBE has no dispersion term, so can put a state that dispersion binds, as it does a large adsorbed molecule, far too high. This sort missed our check against the temperatures at which chlorosilanes and TiCl₄ begin to etch fluoride powders, which tests only an order. Over 17 cases, the energy of an atom's whole removal from one flat face in r²SCAN+rVV10 put 28 of 38 like pairs (74%) in the measured order, where the mark was 75% and chance gives 50%. Those cases rest on seven slabs, and no other ligand or sort of surface was tested. With two or more ligands on the atom, one search alone can miss a far lower form. "], "members": [{"member": "1", "note": "[surface] + CH₄ → [Sr with 1 CH₃] + HF.", "r²SCAN+rVV10": 3.21, "HSE06-D3(BJ)": 3.06, "rev-vdW-DF2": 3.15, "RPBE": 3.22, "ωB97M-V": 3.13}, {"member": "2", "note": "[Sr with 1 CH₃] + CH₄ → [Sr with 2 CH₃] + HF. With 2 CH₃, a form with a ligand on a neighbouring atom may lie lower.", "r²SCAN+rVV10": 3.22, "HSE06-D3(BJ)": 3.07, "rev-vdW-DF2": 3.16, "RPBE": 3.25, "ωB97M-V": 3.14}], "agreement": {"margin": 0.03, "all methods but RPBE": {"on_each_member's_sign": {"agree": 2, "disagree": 0}, "on_each_pair's_order": {"agree": 0, "disagree": 0, "too_close_to_tell": 1}}, "all methods": {"on_each_member's_sign": {"agree": 2, "disagree": 0}, "on_each_pair's_order": {"agree": 0, "disagree": 0, "too_close_to_tell": 1}}, "HSE06-D3(BJ) against r²SCAN+rVV10": {"on_each_member's_sign": {"agree": 2, "disagree": 0}, "on_each_pair's_order": {"agree": 0, "disagree": 0, "too_close_to_tell": 1}, "mean_difference": -0.15, "mean_absolute_difference_as_percent_of_the_mean_size": 4.7, "mean_absolute_difference_in_changes_between_members_as_percent_of_their_mean_size": null}, "rev-vdW-DF2 against r²SCAN+rVV10": {"on_each_member's_sign": {"agree": 2, "disagree": 0}, "on_each_pair's_order": {"agree": 0, "disagree": 0, "too_close_to_tell": 1}, "mean_difference": -0.06, "mean_absolute_difference_as_percent_of_the_mean_size": 1.9, "mean_absolute_difference_in_changes_between_members_as_percent_of_their_mean_size": null}, "ωB97M-V against r²SCAN+rVV10": {"on_each_member's_sign": {"agree": 2, "disagree": 0}, "on_each_pair's_order": {"agree": 0, "disagree": 0, "too_close_to_tell": 1}, "mean_difference": -0.08, "mean_absolute_difference_as_percent_of_the_mean_size": 2.5, "mean_absolute_difference_in_changes_between_members_as_percent_of_their_mean_size": null}, "RPBE against r²SCAN+rVV10": {"on_each_member's_sign": {"agree": 2, "disagree": 0}, "on_each_pair's_order": {"agree": 0, "disagree": 0, "too_close_to_tell": 1}, "mean_difference": 0.02, "mean_absolute_difference_as_percent_of_the_mean_size": 0.6, "mean_absolute_difference_in_changes_between_members_as_percent_of_their_mean_size": null}}}, {"quantity": "the energy for the atom to leave with its ligands, in eV", "methods_and_checks": ["A model of a step in thermal atomic layer etching. Materials and reagents are varied systematically, so this pair needn't be a known or workable etch. Each value is the energy of its equation's right side less the left, so a large positive one is a very unfavourable step. What isn't in square brackets is a gas. Each gas is the one written molecule, though some would condense or form dimers, as those of Al and Ga do strongly. Plane-wave PAW DFT, with no zero-point terms. Learned potentials proposed the structures, r²SCAN+rVV10 converged them, and any other method is a single point on those. RPBE has no dispersion term, so can put a state that dispersion binds, as it does a large adsorbed molecule, far too high. This sort missed our check against the temperatures at which chlorosilanes and TiCl₄ begin to etch fluoride powders, which tests only an order. Over 17 cases, the energy of an atom's whole removal from one flat face in r²SCAN+rVV10 put 28 of 38 like pairs (74%) in the measured order, where the mark was 75% and chance gives 50%. Those cases rest on seven slabs, and no other ligand or sort of surface was tested. With two or more ligands on the atom, one search alone can miss a far lower form. "], "members": [{"member": "1", "note": "[Sr with 1 CH₃] → [vacancy] + SrF(CH₃).", "r²SCAN+rVV10": 6.39, "HSE06-D3(BJ)": 6.27, "rev-vdW-DF2": 5.77, "RPBE": 4.49, "ωB97M-V": 6.46}, {"member": "2", "note": "[Sr with 2 CH₃] → [vacancy] + Sr(CH₃)₂. With 2 CH₃, a form with a ligand on a neighbouring atom may lie lower.", "r²SCAN+rVV10": 6.02, "HSE06-D3(BJ)": 5.92, "rev-vdW-DF2": 5.39, "RPBE": 3.98, "ωB97M-V": 6.11}], "agreement": {"margin": 0.03, "all methods but RPBE": {"on_each_member's_sign": {"agree": 2, "disagree": 0}, "on_each_pair's_order": {"agree": 1, "disagree": 0}}, "all methods": {"on_each_member's_sign": {"agree": 2, "disagree": 0}, "on_each_pair's_order": {"agree": 1, "disagree": 0}}, "HSE06-D3(BJ) against r²SCAN+rVV10": {"on_each_member's_sign": {"agree": 2, "disagree": 0}, "on_each_pair's_order": {"agree": 1, "disagree": 0}, "mean_difference": -0.11, "mean_absolute_difference_as_percent_of_the_mean_size": 1.8, "mean_absolute_difference_in_changes_between_members_as_percent_of_their_mean_size": 5.4}, "rev-vdW-DF2 against r²SCAN+rVV10": {"on_each_member's_sign": {"agree": 2, "disagree": 0}, "on_each_pair's_order": {"agree": 1, "disagree": 0}, "mean_difference": -0.625, "mean_absolute_difference_as_percent_of_the_mean_size": 10.1, "mean_absolute_difference_in_changes_between_members_as_percent_of_their_mean_size": 2.7}, "ωB97M-V against r²SCAN+rVV10": {"on_each_member's_sign": {"agree": 2, "disagree": 0}, "on_each_pair's_order": {"agree": 1, "disagree": 0}, "mean_difference": 0.08, "mean_absolute_difference_as_percent_of_the_mean_size": 1.3, "mean_absolute_difference_in_changes_between_members_as_percent_of_their_mean_size": 5.4}, "RPBE against r²SCAN+rVV10": {"on_each_member's_sign": {"agree": 2, "disagree": 0}, "on_each_pair's_order": {"agree": 1, "disagree": 0}, "mean_difference": -1.97, "mean_absolute_difference_as_percent_of_the_mean_size": 31.7, "mean_absolute_difference_in_changes_between_members_as_percent_of_their_mean_size": 37.8}}}, {"quantity": "the energy of the whole removal from this site, in eV", "methods_and_checks": ["A model of a step in thermal atomic layer etching. Materials and reagents are varied systematically, so this pair needn't be a known or workable etch. Each value is the energy of its equation's right side less the left, so a large positive one is a very unfavourable step. What isn't in square brackets is a gas. Each gas is the one written molecule, though some would condense or form dimers, as those of Al and Ga do strongly. Plane-wave PAW DFT, with no zero-point terms. Learned potentials proposed the structures, r²SCAN+rVV10 converged them, and any other method is a single point on those. RPBE has no dispersion term, so can put a state that dispersion binds, as it does a large adsorbed molecule, far too high. This sort missed our check against the temperatures at which chlorosilanes and TiCl₄ begin to etch fluoride powders, which tests only an order. Over 17 cases, the energy of an atom's whole removal from one flat face in r²SCAN+rVV10 put 28 of 38 like pairs (74%) in the measured order, where the mark was 75% and chance gives 50%. Those cases rest on seven slabs, and no other ligand or sort of surface was tested. With two or more ligands on the atom, one search alone can miss a far lower form. "], "members": [{"member": "1", "note": "[surface] + CH₄ → [vacancy] + SrF(CH₃) + HF.", "r²SCAN+rVV10": 9.6, "HSE06-D3(BJ)": 9.32, "rev-vdW-DF2": 8.92, "RPBE": 7.71, "ωB97M-V": 9.59}, {"member": "2", "note": "[surface] + 2 CH₄ → [vacancy] + Sr(CH₃)₂ + 2 HF.", "r²SCAN+rVV10": 12.45, "HSE06-D3(BJ)": 12.05, "rev-vdW-DF2": 11.7, "RPBE": 10.45, "ωB97M-V": 12.38}], "agreement": {"margin": 0.03, "all methods but RPBE": {"on_each_member's_sign": {"agree": 2, "disagree": 0}, "on_each_pair's_order": {"agree": 1, "disagree": 0}}, "all methods": {"on_each_member's_sign": {"agree": 2, "disagree": 0}, "on_each_pair's_order": {"agree": 1, "disagree": 0}}, "HSE06-D3(BJ) against r²SCAN+rVV10": {"on_each_member's_sign": {"agree": 2, "disagree": 0}, "on_each_pair's_order": {"agree": 1, "disagree": 0}, "mean_difference": -0.34, "mean_absolute_difference_as_percent_of_the_mean_size": 3.1, "mean_absolute_difference_in_changes_between_members_as_percent_of_their_mean_size": 4.2}, "rev-vdW-DF2 against r²SCAN+rVV10": {"on_each_member's_sign": {"agree": 2, "disagree": 0}, "on_each_pair's_order": {"agree": 1, "disagree": 0}, "mean_difference": -0.715, "mean_absolute_difference_as_percent_of_the_mean_size": 6.5, "mean_absolute_difference_in_changes_between_members_as_percent_of_their_mean_size": 2.5}, "ωB97M-V against r²SCAN+rVV10": {"on_each_member's_sign": {"agree": 2, "disagree": 0}, "on_each_pair's_order": {"agree": 1, "disagree": 0}, "mean_difference": -0.04, "mean_absolute_difference_as_percent_of_the_mean_size": 0.4, "mean_absolute_difference_in_changes_between_members_as_percent_of_their_mean_size": 2.1}, "RPBE against r²SCAN+rVV10": {"on_each_member's_sign": {"agree": 2, "disagree": 0}, "on_each_pair's_order": {"agree": 1, "disagree": 0}, "mean_difference": -1.94, "mean_absolute_difference_as_percent_of_the_mean_size": 17.6, "mean_absolute_difference_in_changes_between_members_as_percent_of_their_mean_size": 3.9}}}, {"quantity": "the energy of the whole removal from the bulk crystal, in eV", "methods_and_checks": ["A model of a step in thermal atomic layer etching. Materials and reagents are varied systematically, so this pair needn't be a known or workable etch. Each value is the energy of its equation's right side less the left, so a large positive one is a very unfavourable step. What isn't in square brackets is a gas. Each gas is the one written molecule, though some would condense or form dimers, as those of Al and Ga do strongly. Plane-wave PAW DFT, with no zero-point terms. Learned potentials proposed the structures, r²SCAN+rVV10 converged them, and any other method is a single point on those. RPBE has no dispersion term, so can put a state that dispersion binds, as it does a large adsorbed molecule, far too high. This sort missed our check against the temperatures at which chlorosilanes and TiCl₄ begin to etch fluoride powders, which tests only an order. Over 17 cases, the energy of an atom's whole removal from one flat face in r²SCAN+rVV10 put 28 of 38 like pairs (74%) in the measured order, where the mark was 75% and chance gives 50%. Those cases rest on seven slabs, and no other ligand or sort of surface was tested. With two or more ligands on the atom, one search alone can miss a far lower form. "], "members": [{"member": "1", "note": "[Sr's share of the crystal] + CH₄ → SrF(CH₃) + HF.", "r²SCAN+rVV10": 7.44, "HSE06-D3(BJ)": 7.25, "rev-vdW-DF2": 6.9, "RPBE": 5.95, "ωB97M-V": 7.35}, {"member": "2", "note": "[Sr's share of the crystal] + 2 CH₄ → Sr(CH₃)₂ + 2 HF.", "r²SCAN+rVV10": 10.29, "HSE06-D3(BJ)": 9.98, "rev-vdW-DF2": 9.68, "RPBE": 8.69, "ωB97M-V": 10.14}], "agreement": {"margin": 0.03, "all methods but RPBE": {"on_each_member's_sign": {"agree": 2, "disagree": 0}, "on_each_pair's_order": {"agree": 1, "disagree": 0}}, "all methods": {"on_each_member's_sign": {"agree": 2, "disagree": 0}, "on_each_pair's_order": {"agree": 1, "disagree": 0}}, "HSE06-D3(BJ) against r²SCAN+rVV10": {"on_each_member's_sign": {"agree": 2, "disagree": 0}, "on_each_pair's_order": {"agree": 1, "disagree": 0}, "mean_difference": -0.25, "mean_absolute_difference_as_percent_of_the_mean_size": 2.8, "mean_absolute_difference_in_changes_between_members_as_percent_of_their_mean_size": 4.2}, "rev-vdW-DF2 against r²SCAN+rVV10": {"on_each_member's_sign": {"agree": 2, "disagree": 0}, "on_each_pair's_order": {"agree": 1, "disagree": 0}, "mean_difference": -0.575, "mean_absolute_difference_as_percent_of_the_mean_size": 6.5, "mean_absolute_difference_in_changes_between_members_as_percent_of_their_mean_size": 2.5}, "ωB97M-V against r²SCAN+rVV10": {"on_each_member's_sign": {"agree": 2, "disagree": 0}, "on_each_pair's_order": {"agree": 1, "disagree": 0}, "mean_difference": -0.12, "mean_absolute_difference_as_percent_of_the_mean_size": 1.4, "mean_absolute_difference_in_changes_between_members_as_percent_of_their_mean_size": 2.1}, "RPBE against r²SCAN+rVV10": {"on_each_member's_sign": {"agree": 2, "disagree": 0}, "on_each_pair's_order": {"agree": 1, "disagree": 0}, "mean_difference": -1.54, "mean_absolute_difference_as_percent_of_the_mean_size": 17.4, "mean_absolute_difference_in_changes_between_members_as_percent_of_their_mean_size": 3.9}}}, {"quantity": "the energy to take up the last ligand from another reagent, in eV", "methods_and_checks": ["A model of a step in thermal atomic layer etching. Materials and reagents are varied systematically, so this pair needn't be a known or workable etch. Each value is the energy of its equation's right side less the left, so a large positive one is a very unfavourable step. What isn't in square brackets is a gas. Each gas is the one written molecule, though some would condense or form dimers, as those of Al and Ga do strongly. Plane-wave PAW DFT, with no zero-point terms. Learned potentials proposed the structures, r²SCAN+rVV10 converged them, and any other method is a single point on those. RPBE has no dispersion term, so can put a state that dispersion binds, as it does a large adsorbed molecule, far too high. This sort missed our check against the temperatures at which chlorosilanes and TiCl₄ begin to etch fluoride powders, which tests only an order. Over 17 cases, the energy of an atom's whole removal from one flat face in r²SCAN+rVV10 put 28 of 38 like pairs (74%) in the measured order, where the mark was 75% and chance gives 50%. Those cases rest on seven slabs, and no other ligand or sort of surface was tested. With two or more ligands on the atom, one search alone can miss a far lower form. "], "members": [{"member": "1", "note": "[surface] + Al(CH₃)₃ → [Sr with 1 CH₃] + AlF(CH₃)₂.", "r²SCAN+rVV10": 1.04, "HSE06-D3(BJ)": 1.02, "rev-vdW-DF2": 1.05, "RPBE": 1.16, "ωB97M-V": 1.02}, {"member": "2", "note": "[Sr with 1 CH₃] + Al(CH₃)₃ → [Sr with 2 CH₃] + AlF(CH₃)₂. With 2 CH₃, a form with a ligand on a neighbouring atom may lie lower.", "r²SCAN+rVV10": 1.05, "HSE06-D3(BJ)": 1.03, "rev-vdW-DF2": 1.06, "RPBE": 1.19, "ωB97M-V": 1.03}], "agreement": {"margin": 0.03, "all methods but RPBE": {"on_each_member's_sign": {"agree": 2, "disagree": 0}, "on_each_pair's_order": {"agree": 0, "disagree": 0, "too_close_to_tell": 1}}, "all methods": {"on_each_member's_sign": {"agree": 2, "disagree": 0}, "on_each_pair's_order": {"agree": 0, "disagree": 0, "too_close_to_tell": 1}}, "HSE06-D3(BJ) against r²SCAN+rVV10": {"on_each_member's_sign": {"agree": 2, "disagree": 0}, "on_each_pair's_order": {"agree": 0, "disagree": 0, "too_close_to_tell": 1}, "mean_difference": -0.02, "mean_absolute_difference_as_percent_of_the_mean_size": 1.9, "mean_absolute_difference_in_changes_between_members_as_percent_of_their_mean_size": null}, "rev-vdW-DF2 against r²SCAN+rVV10": {"on_each_member's_sign": {"agree": 2, "disagree": 0}, "on_each_pair's_order": {"agree": 0, "disagree": 0, "too_close_to_tell": 1}, "mean_difference": 0.01, "mean_absolute_difference_as_percent_of_the_mean_size": 1.0, "mean_absolute_difference_in_changes_between_members_as_percent_of_their_mean_size": null}, "ωB97M-V against r²SCAN+rVV10": {"on_each_member's_sign": {"agree": 2, "disagree": 0}, "on_each_pair's_order": {"agree": 0, "disagree": 0, "too_close_to_tell": 1}, "mean_difference": -0.02, "mean_absolute_difference_as_percent_of_the_mean_size": 1.9, "mean_absolute_difference_in_changes_between_members_as_percent_of_their_mean_size": null}, "RPBE against r²SCAN+rVV10": {"on_each_member's_sign": {"agree": 2, "disagree": 0}, "on_each_pair's_order": {"agree": 0, "disagree": 0, "too_close_to_tell": 1}, "mean_difference": 0.13, "mean_absolute_difference_as_percent_of_the_mean_size": 12.4, "mean_absolute_difference_in_changes_between_members_as_percent_of_their_mean_size": null}}}, {"quantity": "the energy of the whole removal from this site by that reagent, in eV", "methods_and_checks": ["A model of a step in thermal atomic layer etching. Materials and reagents are varied systematically, so this pair needn't be a known or workable etch. Each value is the energy of its equation's right side less the left, so a large positive one is a very unfavourable step. What isn't in square brackets is a gas. Each gas is the one written molecule, though some would condense or form dimers, as those of Al and Ga do strongly. Plane-wave PAW DFT, with no zero-point terms. Learned potentials proposed the structures, r²SCAN+rVV10 converged them, and any other method is a single point on those. RPBE has no dispersion term, so can put a state that dispersion binds, as it does a large adsorbed molecule, far too high. This sort missed our check against the temperatures at which chlorosilanes and TiCl₄ begin to etch fluoride powders, which tests only an order. Over 17 cases, the energy of an atom's whole removal from one flat face in r²SCAN+rVV10 put 28 of 38 like pairs (74%) in the measured order, where the mark was 75% and chance gives 50%. Those cases rest on seven slabs, and no other ligand or sort of surface was tested. With two or more ligands on the atom, one search alone can miss a far lower form. "], "members": [{"member": "1", "note": "[surface] + Al(CH₃)₃ → [vacancy] + SrF(CH₃) + AlF(CH₃)₂.", "r²SCAN+rVV10": 7.43, "HSE06-D3(BJ)": 7.28, "rev-vdW-DF2": 6.82, "RPBE": 5.65, "ωB97M-V": 7.48}, {"member": "2", "note": "[surface] + 2 Al(CH₃)₃ → [vacancy] + Sr(CH₃)₂ + 2 AlF(CH₃)₂.", "r²SCAN+rVV10": 8.11, "HSE06-D3(BJ)": 7.97, "rev-vdW-DF2": 7.49, "RPBE": 6.33, "ωB97M-V": 8.15}], "agreement": {"margin": 0.03, "all methods but RPBE": {"on_each_member's_sign": {"agree": 2, "disagree": 0}, "on_each_pair's_order": {"agree": 1, "disagree": 0}}, "all methods": {"on_each_member's_sign": {"agree": 2, "disagree": 0}, "on_each_pair's_order": {"agree": 1, "disagree": 0}}, "HSE06-D3(BJ) against r²SCAN+rVV10": {"on_each_member's_sign": {"agree": 2, "disagree": 0}, "on_each_pair's_order": {"agree": 1, "disagree": 0}, "mean_difference": -0.145, "mean_absolute_difference_as_percent_of_the_mean_size": 1.9, "mean_absolute_difference_in_changes_between_members_as_percent_of_their_mean_size": 1.5}, "rev-vdW-DF2 against r²SCAN+rVV10": {"on_each_member's_sign": {"agree": 2, "disagree": 0}, "on_each_pair's_order": {"agree": 1, "disagree": 0}, "mean_difference": -0.615, "mean_absolute_difference_as_percent_of_the_mean_size": 7.9, "mean_absolute_difference_in_changes_between_members_as_percent_of_their_mean_size": 1.5}, "ωB97M-V against r²SCAN+rVV10": {"on_each_member's_sign": {"agree": 2, "disagree": 0}, "on_each_pair's_order": {"agree": 1, "disagree": 0}, "mean_difference": 0.045, "mean_absolute_difference_as_percent_of_the_mean_size": 0.6, "mean_absolute_difference_in_changes_between_members_as_percent_of_their_mean_size": 1.5}, "RPBE against r²SCAN+rVV10": {"on_each_member's_sign": {"agree": 2, "disagree": 0}, "on_each_pair's_order": {"agree": 1, "disagree": 0}, "mean_difference": -1.78, "mean_absolute_difference_as_percent_of_the_mean_size": 22.9, "mean_absolute_difference_in_changes_between_members_as_percent_of_their_mean_size": 0.0}}}]}